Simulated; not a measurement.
{"film": "amorphous In–Zn oxide (In:Zn = 2:1)", "defect": "one or two trapped holes", "method": "Plane-wave PAW DFT in our DFT code, at the one k-point (¼, ¼, ¼) and at the film's own fixed lattice. r²SCAN found the structures, with the middle of a smooth cutoff at 330 eV in the searches and then at 540 eV. HSE06, DD-PBE0 and HISS are single points at those structures, at 510 eV. DD-PBE0 has 1/ε∞ = 0.246 of exact exchange, by the film's calculated ε∞, and HISS is a double range-separated hybrid. An even number of electrons was relaxed without spin, and then tested for a lower magnetic state in r²SCAN, but not in the hybrids. \"HSE06, relaxed\" is no single point, but has each structure converged again in HSE06. At each charge DFT relaxed starting structures about the site. Where a first round of those gave a form of the wanted sort, with an even number of electrons, a learned potential proposed more. The lowest form of that sort was taken, which needn't be the lowest in the cell. Where hops were searched, it then settled, step by step, into any lower minimum that it reaches with its charge kept, either over less than 0.2 eV or, if that minimum is no hop away, by a way no higher than its lowest hop. The film wasn't annealed about it. No atom comes or goes, and charge 0 is the perfect film. At +2 two O are bonded, as a peroxide. The first starts lay within about 3.5 Å of the chosen O, and were followed wherever they relaxed to. At +1 one hole is trapped, within 4.2 Å of the chosen O, and may lie on other atoms. A single hole counts as trapped if two atoms have at least 0.45 of its spin in r²SCAN, by Hirshfeld's moments. r²SCAN tends to spread a hole, and to distort the film too little about it. It may find none where a hybrid would, and the hybrids' single points may bind one too weakly. That, or a missed form, would make the correlation energy U too low. So a hole was also relaxed in HSE06 directly, with the metals pushed back from one O near the defect, and the spin set there. It began from r²SCAN's lowest minimum, or from the form with no hole, and r²SCAN's starts may include its result. In \"HSE06, relaxed\", levels and comparisons between sites take the lower of the two forms, unless that hole went over 4.2 Å away. Where it's over 0.1 eV the lower, those comparisons leave out the other methods' values that involve this charge, as a film's means always do. They leave out those values in every method where HSE06's hole didn't stay at the defect, and r²SCAN's lies over 0.2 eV above one that spread or went elsewhere. A formation energy has the Fermi level at the same method's conduction edge and has Kumagai and Oba's correction for a charge's images. A level (q/q′) is the Fermi level at which those charges' lowest forms tie. Unless they say otherwise, levels are counted from the same method's conduction edge in the perfect cell, with its atoms at rest, so a positive one is in the band. The valence edge is that cell's highest filled level, and a level under it means that the holes would rather be in the band. Two charges' forms may lie at different places, and what is calculated from both then includes the energy of that move. A site that has no such form, as one that traps nothing, has no value. Two sites that lead to one form count once. Each quantity is over the sites that have it in all the methods shown, if there are at least four, and a method that lacks over a fifth of its sites isn't shown. Any groups are by the metals about the defect's anion, or for a level or a filling about the O that was taken out.", "film's_making": "The film is modelled by 8 cubic, periodic and stoichiometric cells of 168 atoms, with no surface and no hydrogen of their own. A learned potential cooled each from a melt, at 30 K/ps from 1,900 to 700 K, at no pressure. Most compositions were cooled more slowly, but those like this one then tend to crystallise. r²SCAN relaxed the cells to zero pressure, though a cube keeps a shear stress of about 1 GPa, and aged them: it put a vacancy (neutral, and +2) or a proton at each O, or a hydride beside each metal atom, relaxed, undid that and relaxed again, and kept any form that was over 0.04 eV lower with no O–O or metal–metal bond. A wider search can still find lower ones. A sputtered or ALD film isn't made so, and its structure may differ.", "known_errors": {"levels": "At 30 sites of ten such defects in three compositions, r²SCAN's search was repeated with up to twice the starts and other random shakes. Of their 55 forms, 51 kept their energy within 0.05 eV. The other four differed by 0.3 to 0.5 eV (20 to 35% of r²SCAN's mean gap), two each way, so a search can miss a lower form. In cells four times as large, relaxed again in r²SCAN at the lower cutoff and with no new search, 55 formation energies moved by 0.13 eV, and 39 levels by 0.12 (root mean squares; both about 9% of that gap). Those of charged added O, of two holes and of two trapped electrons moved by up to 0.5. One lone hole spread further there. At the same structures, 16 r²SCAN levels differed in VASP by 0.04 eV, and 47 formation energies by 0.08 (root mean squares; 3 and 6% of that gap). From each method's conduction edge, 27 two-electron levels of added O, and of N, F or Cl in an O's place, lay on average 0.60 eV higher in r²SCAN than in the RPA with G₀W₀'s edge, and 0.42 higher in HSE06 (20 and 14% of G₀W₀'s gap). DD-PBE0's and HISS's differed from the RPA's by 2 and 4% of it (root mean squares)."}, "lab_check": {"levels": "No energy or level of this defect in an amorphous film was compared with a measurement, so those and their trends with composition are unchecked. We found no sound measured energy of a peroxide of In, Ga or Zn. In crystals, the enthalpies of making Li₂O₂, SrO₂ and BaO₂ from their metals' oxides and O₂ were compared with measured ones, at 298 K and with r²SCAN's harmonic modes. HSE06's were too high by 0.29 eV for each added O (a root mean square; 49% of their size), which misses our bar of 0.2 eV, DD-PBE0's by 49%, HISS's by 41% and r²SCAN's by 27%. HSE06's changes between metals were off by 17% of the measured changes, within our bar of 50%. In crystalline β-Ga₂O₃ a spin resonance is put down to a hole that traps itself on one O, though that is disputed. r²SCAN's search found none there, which is a miss. HSE06's direct relaxation was added after that, and so doesn't count, but traps one, with its level 0.14 eV (3% of the gap) over the valence edge. HSE06's gap of amorphous InGaZnO₄ is 21% under measured ones, and DD-PBE0's and HISS's are 8 to 9% over."}, "density_g/cm³": 6.48, "sites": "8 in 8 cells, each an O that was chosen for having the largest share of its cell's highest filled level in r²SCAN", "mean_gap_eV": {"r²SCAN": 0.86, "HSE06": 1.9, "DD-PBE0": 2.55, "HISS": 2.78, "HSE06, relaxed": 1.98}, "sites_with_a_form_from_r²SCAN's_search,_by_charge": {"+2": 8, "+1": 4}, "the level (+2/0) from the conduction edge, in eV": {"sites": 7, "mean": {"r²SCAN": -0.96, "HSE06": -1.1, "DD-PBE0": -1.38, "HISS": -1.55, "HSE06, relaxed": -1.12}, "standard_deviation": {"r²SCAN": 0.11, "HSE06": 0.11, "DD-PBE0": 0.11, "HISS": 0.12, "HSE06, relaxed": 0.11}, "least": {"r²SCAN": -1.14, "HSE06": -1.27, "DD-PBE0": -1.56, "HISS": -1.71, "HSE06, relaxed": -1.32}, "most": {"r²SCAN": -0.82, "HSE06": -0.95, "DD-PBE0": -1.24, "HISS": -1.37, "HSE06, relaxed": -1.0}}, "the level (+2/+1) from the conduction edge, in eV": {"sites": 7, "mean": {"HSE06, relaxed": -0.65}, "standard_deviation": {"HSE06, relaxed": 0.15}, "least": {"HSE06, relaxed": -0.85}, "most": {"HSE06, relaxed": -0.42}}, "the level (+1/0) from the conduction edge, in eV": {"sites": 8, "mean": {"HSE06, relaxed": -1.61}, "standard_deviation": {"HSE06, relaxed": 0.19}, "least": {"HSE06, relaxed": -1.99}, "most": {"HSE06, relaxed": -1.35}}, "the level (+2/0) over the valence edge, in eV": {"sites": 7, "mean": {"r²SCAN": -0.08, "HSE06": 0.82, "DD-PBE0": 1.18, "HISS": 1.24, "HSE06, relaxed": 0.87}, "standard_deviation": {"r²SCAN": 0.1, "HSE06": 0.09, "DD-PBE0": 0.09, "HISS": 0.11, "HSE06, relaxed": 0.09}, "least": {"r²SCAN": -0.19, "HSE06": 0.7, "DD-PBE0": 1.06, "HISS": 1.12, "HSE06, relaxed": 0.73}, "most": {"r²SCAN": 0.06, "HSE06": 0.95, "DD-PBE0": 1.31, "HISS": 1.42, "HSE06, relaxed": 0.97}}, "the level (+2/+1) over the valence edge, in eV": {"sites": 7, "mean": {"HSE06, relaxed": 1.34}, "standard_deviation": {"HSE06, relaxed": 0.15}, "least": {"HSE06, relaxed": 1.08}, "most": {"HSE06, relaxed": 1.55}}, "the level (+1/0) over the valence edge, in eV": {"sites": 8, "mean": {"HSE06, relaxed": 0.37}, "standard_deviation": {"HSE06, relaxed": 0.18}, "least": {"HSE06, relaxed": 0.06}, "most": {"HSE06, relaxed": 0.55}}, "the correlation energy U, which is the second electron's level less the first's, in eV": {"sites": 7, "mean": {"HSE06, relaxed": -0.94}, "standard_deviation": {"HSE06, relaxed": 0.27}, "least": {"HSE06, relaxed": -1.33}, "most": {"HSE06, relaxed": -0.54}}, "the formation energy at charge +2, in eV": {"sites": 7, "mean": {"r²SCAN": 1.91, "HSE06": 2.19, "DD-PBE0": 2.77, "HISS": 3.11, "HSE06, relaxed": 2.24}, "standard_deviation": {"r²SCAN": 0.22, "HSE06": 0.22, "DD-PBE0": 0.22, "HISS": 0.25, "HSE06, relaxed": 0.22}, "least": {"r²SCAN": 1.64, "HSE06": 1.9, "DD-PBE0": 2.47, "HISS": 2.73, "HSE06, relaxed": 1.99}, "most": {"r²SCAN": 2.28, "HSE06": 2.54, "DD-PBE0": 3.12, "HISS": 3.43, "HSE06, relaxed": 2.65}}, "the formation energy at charge +1, in eV": {"sites": 8, "mean": {"HSE06, relaxed": 1.61}, "standard_deviation": {"HSE06, relaxed": 0.19}, "least": {"HSE06, relaxed": 1.35}, "most": {"HSE06, relaxed": 1.99}}}